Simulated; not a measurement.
{"material": "amorphous SiO₂/largely crystalline HfO₂ with an oxide layer of 75% Ta and 25% Pr", "family": "dipole layers between amorphous silica and largely crystalline hafnia", "design": {"dopant": "Pr", "codopant": "Ta", "share": 75}, "added_cations_1e14_per_cm2": {"Pr": 1.81, "Ta": 5.44}, "method": "Learned potentials made this structure. NEP89 quenched the two films, and PET-MAD relaxed them, and then, with every mass set to 25 u, melted the middle of the stack at 5000 K, held it at 3200 K for 4.5 ps, cooled it to 1400 K in 9 ps and then to 100 K, and relaxed it. r²SCAN in our DFT code at 500 eV (PAW, Γ point, dipole correction) then relaxed it for up to 12 steps, towards 0.12 eV/Å. Atoms tagged 0 stayed where the potentials put them, and those tagged 2 moved as one body. The undoped stacks' and crystalline oxides' values were calculated beforehand in our DFT code, with the same PAW files. A threshold shift is the vacuum step of a blank, which is the same stack with a layer of HfO₂, less this stack's. The learned potential is poor for open 4f shells, so it melted La in place of Pr, and only the DFT relaxation tells the two apart. There Pr is trivalent, with its 4f electrons held in the core, so their levels are left out of the gap.", "check_against_measurements": "This method missed its check: for six elements, differences between mean shifts were 0.32 V off, where 0.25 was allowed and predicting no change gives 0.44. That supports a large change's direction, and not its size. The other quantities are unchecked. No measured shift was compared for Pr.", "limits": "There is no silicon channel, gate metal or fixed charge, and the layer was put at the interface by hand. The potentials have no explicit long-range electrostatics. PET-MAD's energies favour large dipoles more than r²SCAN's do, so it probably exaggerates differences between layers. The slab's free faces can set its gap. The melt's height is fixed by an assumed volume for each oxide, which the added thickness mostly repeats.", "note": "This is one small glass. Its step scatters from glass to glass by 0.6 to 1.2 V, depending on the layer, so only the mean of many is a prediction. A state's shares are as our DFT code divides it among the atoms, and another division would give other shares.", "caution": "Some of these results are doubtful; see the notes after them.", "zero_of_the_shifts": "The blank only adds HfO₂ to HfO₂, which should shift nothing, yet its vacuum step lies 0.26 ± 0.05 V from that of the stack with no layer, for an unknown cause. So the zero of these shifts is unsure by about that much, and those from the blank were mostly more negative than the measured ones. This layer's mean shift is negative from the blank and positive from the stack with no layer, so the calculation doesn't show which way it moves a threshold.", "threshold_shift_of_all_cells_V": {"mean": -0.26, "standard_error": 0.074, "cells": 127, "mean_from_the_stack_with_no_layer": 0.009}, "r2SCAN": {"vacuum_step_hafnia_less_silica_eV": -0.731, "slab_gap_eV": 3.933, "highest_filled_state_shares": {"Si": 0.0, "O": 0.95, "Hf": 0.05, "Ta": 0.0, "Pr": 0.0}, "lowest_empty_state_shares": {"Si": 0.02, "O": 0.35, "Hf": 0.04, "Ta": 0.58, "Pr": 0.01}, "threshold_shift_V": -0.51, "largest_force_left_eV_per_angstrom": 0.146, "dopants": {"Pr": {"effective_coordination_number": 6.13, "oxygen_bond_angstrom": 2.462, "share_of_its_oxygens_on_Si": 0.31, "share_of_its_oxygens_on_Hf": 0.54}, "Ta": {"effective_coordination_number": 4.94, "oxygen_bond_angstrom": 1.926, "share_of_its_oxygens_on_Si": 0.38, "share_of_its_oxygens_on_Hf": 0.38}}, "Si_O_Si_bridges": 43, "oxygens_on_one_Si": 10, "O_O_bonds": 0}, "structure_from_the_learned_potentials": {"cell_angstrom": [10.5, 10.5, 30.0], "elements": "Si Si O O O O Si Si O Si Si Si O O Si O O O O O Si Si Si O Si Si O O Si Si O Si O O O O O Si Si O O O O O O O O O O O Si O Si O O O Si O O O Si O O O O O O O O Si Si O O O O O Hf Hf Hf O O O Hf O O O O O Hf O Hf O Hf O O O O Hf O O Hf O Hf Hf Hf O O Hf Hf O Hf O O O O O Hf O O O O O Hf Hf Hf O Hf O Hf O O O O O O Hf O O O O O Hf O Hf Ta Pr O O O O O O O O O Ta O Pr O O O Ta O Ta O O O Ta Ta O", "tags": "11101110100010000010101010011111000100001110011001001010010111100110010111211111121212222121212112221222111211222212111221212112221111222222112111111111111111111111111111", "positions_angstrom": [[1.639, 1.519, 11.702], [8.106, 1.073, 9.366], [1.793, 5.598, 9.682], [2.651, 1.291, 7.382], [4.218, 9.905, 13.507], [8.893, 9.303, 12.342], [4.641, 8.655, 12.537], [8.625, 1.405, 6.273], [8.053, 6.86, 12.605], [2.862, 2.906, 7.313], [1.826, 6.92, 8.665], [10.411, 3.842, 6.223], [4.224, 7.408, 13.445], [6.499, 3.457, 7.546], [7.624, 4.631, 7.59], [4.256, 3.054, 6.391], [7.015, 5.874, 6.766], [8.949, 10.359, 5.85], [6.245, 8.774, 12.358], [7.37, 8.236, 5.724], [9.284, 0.376, 12.104], [3.783, 0.12, 7.42], [2.398, 4.132, 10.106], [3.461, 9.398, 6.389], [7.719, 8.256, 11.914], [7.291, 8.768, 8.931], [8.755, 1.414, 7.916], [7.75, 4.984, 14.394], [7.972, 1.177, 14.77], [7.465, 3.999, 10.413], [8.346, 1.158, 13.18], [4.9, 4.072, 11.852], [2.096, 7.242, 5.519], [6.136, 8.044, 8.041], [7.091, 1.838, 5.787], [4.922, 2.617, 12.588], [9.135, 4.276, 7.136], [0.604, 6.722, 6.007], [6.324, 7.329, 6.577], [3.176, 3.6, 8.771], [2.514, 1.894, 13.039], [0.276, 0.943, 12.375], [7.55, 2.434, 10.02], [7.843, 4.937, 9.154], [9.776, 2.42, 5.641], [7.623, 8.033, 10.313], [1.753, 8.316, 9.555], [1.421, 3.504, 6.806], [3.222, 7.095, 7.842], [8.285, 4.382, 11.759], [3.409, 7.758, 6.364], [8.639, 8.682, 7.972], [8.545, 5.384, 13.03], [4.869, 7.239, 5.855], [3.835, 8.704, 11.152], [10.0, 7.893, 5.742], [8.78, 8.806, 6.323], [2.208, 0.26, 10.823], [7.026, 10.352, 9.178], [5.89, 4.233, 10.631], [3.849, 2.402, 13.807], [5.283, 5.138, 13.001], [1.498, 2.865, 10.729], [5.224, 0.85, 7.195], [3.758, 9.966, 8.881], [10.055, 3.1, 15.727], [3.429, 4.425, 11.311], [0.204, 5.249, 5.386], [0.657, 6.54, 7.624], [2.838, 9.442, 10.101], [5.748, 2.313, 6.674], [9.14, 0.577, 10.501], [3.72, 4.297, 18.464], [8.526, 4.054, 20.241], [7.848, 2.552, 24.609], [6.464, 0.783, 18.842], [7.618, 5.894, 19.423], [4.782, 4.383, 20.45], [4.753, 7.836, 20.507], [1.446, 7.854, 18.693], [1.759, 0.656, 19.195], [2.598, 6.057, 24.602], [10.343, 7.79, 20.283], [10.289, 2.555, 24.551], [6.165, 7.637, 19.117], [7.85, 6.051, 24.604], [2.591, 9.556, 24.606], [10.243, 7.808, 22.595], [8.994, 7.804, 24.181], [7.366, 8.826, 17.425], [6.407, 9.552, 23.081], [0.81, 2.559, 20.8], [8.995, 0.801, 24.183], [0.916, 6.16, 21.019], [7.52, 4.299, 22.792], [9.678, 5.742, 16.188], [8.501, 0.789, 20.292], [3.741, 0.803, 24.182], [4.994, 0.802, 22.597], [7.523, 0.8, 22.795], [2.397, 2.627, 19.056], [4.994, 7.801, 22.594], [3.742, 7.805, 24.178], [3.744, 4.304, 24.183], [10.49, 0.668, 20.33], [6.142, 9.593, 20.924], [1.304, 4.401, 18.949], [1.158, 6.057, 23.075], [7.59, 9.488, 19.38], [3.659, 6.155, 20.282], [6.408, 6.051, 23.08], [7.522, 7.803, 22.793], [4.994, 4.302, 22.598], [10.245, 0.803, 22.596], [0.82, 9.472, 21.008], [10.29, 6.056, 24.548], [2.49, 6.022, 18.337], [4.146, 1.671, 18.449], [3.652, 2.653, 20.695], [2.272, 7.808, 22.787], [2.273, 0.806, 22.79], [3.808, 9.535, 19.86], [6.407, 2.549, 23.081], [7.655, 2.444, 19.368], [1.155, 9.557, 23.076], [9.928, 1.853, 18.446], [4.926, 0.921, 20.249], [10.286, 9.557, 24.551], [1.158, 2.556, 23.078], [2.596, 2.556, 24.607], [9.646, 6.046, 19.212], [0.429, 7.885, 14.908], [9.666, 9.436, 18.97], [6.202, 5.97, 20.994], [5.032, 9.552, 24.549], [8.995, 4.301, 24.179], [5.038, 2.552, 24.555], [5.04, 6.056, 24.554], [7.843, 9.552, 24.614], [2.272, 4.305, 22.792], [3.806, 9.92, 16.692], [10.464, 4.497, 20.42], [10.244, 4.302, 22.593], [2.528, 9.549, 18.202], [0.686, 6.108, 14.955], [9.581, 8.758, 16.596], [7.422, 2.619, 15.196], [8.324, 7.773, 20.329], [6.233, 2.451, 20.912], [1.908, 5.891, 16.475], [6.204, 4.199, 19.072], [4.404, 1.501, 15.041], [7.85, 3.396, 17.522], [5.645, 8.321, 15.522], [3.76, 3.784, 14.68], [5.828, 7.368, 17.135], [7.195, 6.055, 17.375], [5.1, 3.222, 16.897], [2.247, 5.77, 13.876], [1.87, 2.387, 17.014], [6.754, 0.15, 15.105], [4.952, 10.098, 15.23], [9.236, 0.596, 15.682], [4.067, 5.732, 14.319], [4.946, 5.822, 16.012], [4.003, 7.47, 17.893], [10.103, 5.394, 13.475], [0.238, 1.57, 16.799], [8.551, 4.181, 15.963], [0.938, 10.25, 16.876]]}, "structure_after_r2SCAN": {"cell_angstrom": [10.5, 10.5, 30.0], "elements": "Si Si O O O O Si Si O Si Si Si O O Si O O O O O Si Si Si O Si Si O O Si Si O Si O O O O O Si Si O O O O O O O O O O O Si O Si O O O Si O O O Si O O O O O O O O Si Si O O O O O Hf Hf Hf O O O Hf O O O O O Hf O Hf O Hf O O O O Hf O O Hf O Hf Hf Hf O O Hf Hf O Hf O O O O O Hf O O O O O Hf Hf Hf O Hf O Hf O O O O O O Hf O O O O O Hf O Hf Ta Pr O O O O O O O O O Ta O Pr O O O Ta O Ta O O O Ta Ta O", "tags": "11101110100010000010101010011111000100001110011001001010010111100110010111211111121212222121212112221222111211222212111221212112221111222222112111111111111111111111111111", "positions_angstrom": [[1.636, 1.513, 11.666], [8.077, 1.093, 9.349], [1.77, 5.598, 9.662], [2.651, 1.291, 7.382], [4.165, 10.002, 13.33], [8.808, 9.34, 12.267], [4.547, 8.642, 12.498], [8.625, 1.405, 6.273], [8.071, 6.873, 12.563], [2.862, 2.906, 7.313], [1.826, 6.92, 8.665], [10.411, 3.842, 6.223], [3.972, 7.52, 13.489], [6.499, 3.457, 7.546], [7.624, 4.631, 7.59], [4.256, 3.054, 6.391], [7.015, 5.874, 6.766], [8.949, 10.359, 5.85], [6.158, 8.661, 12.334], [7.37, 8.236, 5.724], [9.287, 0.388, 12.017], [3.783, 0.12, 7.42], [2.37, 4.133, 10.089], [3.461, 9.398, 6.389], [7.66, 8.251, 11.884], [7.291, 8.768, 8.931], [8.755, 1.414, 7.916], [7.677, 5.025, 14.311], [7.93, 1.153, 14.587], [7.395, 3.994, 10.384], [8.344, 1.239, 13.012], [4.853, 4.221, 11.87], [2.096, 7.242, 5.519], [6.136, 8.044, 8.041], [7.091, 1.838, 5.787], [4.914, 2.757, 12.582], [9.135, 4.276, 7.136], [0.604, 6.722, 6.007], [6.324, 7.329, 6.577], [3.176, 3.6, 8.771], [2.505, 1.924, 12.994], [0.294, 0.882, 12.334], [7.433, 2.424, 9.99], [7.843, 4.937, 9.154], [9.776, 2.42, 5.641], [7.59, 8.004, 10.292], [1.714, 8.336, 9.511], [1.421, 3.504, 6.806], [3.222, 7.095, 7.842], [8.237, 4.338, 11.716], [3.409, 7.758, 6.364], [8.639, 8.682, 7.972], [8.487, 5.372, 12.937], [4.869, 7.239, 5.855], [3.792, 8.633, 11.088], [10.0, 7.893, 5.742], [8.78, 8.806, 6.323], [2.226, 0.261, 10.799], [7.026, 10.352, 9.178], [5.858, 4.36, 10.651], [3.812, 2.5, 13.753], [5.098, 5.315, 13.024], [1.478, 2.854, 10.694], [5.224, 0.85, 7.195], [3.758, 9.966, 8.881], [10.007, 2.912, 15.354], [3.387, 4.46, 11.276], [0.204, 5.249, 5.386], [0.657, 6.54, 7.624], [2.816, 9.434, 10.074], [5.748, 2.313, 6.674], [9.182, 0.631, 10.422], [3.615, 4.441, 18.228], [8.433, 4.26, 19.962], [7.703, 2.767, 24.332], [6.361, 1.015, 18.56], [7.53, 6.108, 19.194], [4.669, 4.555, 20.183], [4.627, 8.019, 20.223], [1.309, 7.962, 18.383], [1.577, 0.841, 18.832], [2.453, 6.271, 24.326], [10.229, 7.992, 20.045], [10.145, 2.77, 24.275], [6.082, 7.848, 18.883], [7.705, 6.265, 24.327], [2.446, 9.77, 24.33], [10.098, 8.022, 22.318], [8.849, 8.019, 23.905], [7.254, 9.057, 17.18], [6.262, 9.766, 22.805], [0.692, 2.762, 20.499], [8.85, 1.016, 23.907], [0.814, 6.362, 20.748], [7.376, 4.513, 22.516], [9.867, 5.492, 16.103], [8.379, 0.991, 20.059], [3.597, 1.018, 23.905], [4.849, 1.017, 22.32], [7.378, 1.014, 22.519], [2.279, 2.812, 18.772], [4.849, 8.016, 22.318], [3.597, 8.02, 23.902], [3.599, 4.519, 23.907], [10.367, 0.867, 20.055], [6.014, 9.808, 20.641], [1.184, 4.61, 18.626], [1.013, 6.272, 22.799], [7.474, 9.708, 19.111], [3.529, 6.321, 20.003], [6.263, 6.266, 22.804], [7.377, 8.018, 22.517], [4.849, 4.517, 22.322], [10.1, 1.018, 22.319], [0.722, 9.681, 20.725], [10.146, 6.271, 24.272], [2.451, 6.181, 18.076], [4.023, 1.825, 18.211], [3.512, 2.831, 20.434], [2.127, 8.022, 22.511], [2.128, 1.021, 22.514], [3.658, 9.738, 19.638], [6.262, 2.764, 22.805], [7.561, 2.632, 19.139], [1.01, 9.771, 22.8], [9.775, 2.006, 18.163], [4.798, 1.11, 19.985], [10.141, 9.771, 24.275], [1.014, 2.77, 22.802], [2.452, 2.77, 24.331], [9.547, 6.267, 18.967], [0.19, 7.82, 14.698], [9.558, 9.643, 18.722], [6.055, 6.188, 20.726], [4.888, 9.766, 24.273], [8.85, 4.515, 23.903], [4.894, 2.766, 24.279], [4.895, 6.27, 24.278], [7.698, 9.767, 24.338], [2.128, 4.52, 22.516], [3.746, 10.011, 16.51], [10.371, 4.707, 20.13], [10.1, 4.516, 22.317], [2.421, 9.664, 17.956], [0.642, 6.087, 14.752], [9.492, 8.814, 16.447], [7.359, 2.581, 15.034], [8.221, 7.994, 20.079], [6.101, 2.679, 20.635], [2.207, 6.077, 16.048], [6.103, 4.428, 18.803], [4.42, 1.608, 14.963], [7.722, 3.562, 17.266], [5.546, 8.401, 15.312], [3.652, 3.861, 14.646], [5.763, 7.498, 16.928], [7.263, 6.351, 17.181], [5.11, 3.365, 16.718], [2.098, 5.72, 13.551], [1.763, 2.514, 16.742], [6.706, 0.12, 14.778], [4.892, 10.199, 15.044], [9.143, 0.513, 15.512], [3.807, 5.837, 14.353], [4.947, 5.89, 15.971], [3.914, 7.66, 17.738], [10.035, 5.283, 13.364], [0.199, 1.566, 16.597], [8.586, 4.079, 15.708], [0.893, 10.248, 16.583]]}, "notes_on_the_results": {"known_limit": "Where our DFT code holds a lanthanide's 4f shell in the core, it uses pslibrary's PAW files with an added f projector. That projector was set by agreement with VASP, so a repeat in VASP isn't wholly independent. "}, "run_times": ["melt and quench of 2 cells with the learned potential PET-MAD, 64 runs (170 atoms): 3,091 to 5,997 s each on 4 vCPUs (AMD EPYC, Intel Xeon).", "r²SCAN relaxation in our DFT code, 128 runs (170 atoms): 136 to 836 s each on 16 vCPUs (AMD EPYC, Intel Xeon).", "HSE06 single point in our DFT code, 4 runs (170 atoms): 491 to 578 s each on 16 vCPUs (AMD EPYC)."]}